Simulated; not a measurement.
{"formula": "Sr4AsSe2", "space_group": "Cmcm", "property": "electric field gradients and quadrupole couplings", "method": {"name": "r²SCAN+rVV10", "program": "dft", "known_error": "In our tests on 74 crystals, none a known magnet or with a U, 83 quadrupole couplings lay typically 10% from the measured ones, but small ones can be far off, and in four salts with nearly degenerate d orbitals Fe's Mössbauer splittings were mostly 1.6 to 3 times too large."}, "notes": ["The gradients are for atoms at rest. Vzz is the tensor's principal value of largest size. A coupling is the size of eQVzz/h, for the isotope's tabulated quadrupole moment Q (Stone, IAEA, INDC(NDS)-0833, 2021). A site's number counts its element's sites in the structure's order.", "The gradients are those of the magnetic state, whose order, uneven filling of the orbitals or slight distortion can give a site a gradient or an asymmetry that the structure's symmetry forbids. Where it makes a site's atoms differ, the largest is given. An NQR line leaves out the hyperfine field of that order, which would split it.", "The remaining notes are on the crystal's structure and ground state.", "r²SCAN+rVV10 can give a metal moments that are too large, or that the real one lacks, and can choose the wrong order."], "caution": "Some of these results are doubtful; see the notes after them.", "structure": {"cell": {"a": 4.392, "b": 14.277, "c": 14.703}, "sites": [["Sr", "4a", 0, 0, 0], ["Sr", "4c", 0, 0.4556, 0.25], ["Sr", "8f", 0, 0.2753, 0.6292], ["As", "4c", 0, 0.1135, 0.25], ["Se", "8f", 0, 0.3651, 0.0583]], "relaxed_in": "r²SCAN+rVV10", "starting_structure": "a calculated one from the Alexandria database"}, "values": {"sites": {"Sr1": {"Vzz_1e21_V_per_m2": 9.83, "asymmetry": 0.1, "isotope": "87Sr", "quadrupole_coupling_size_MHz": 72.5, "highest_NQR_line_MHz": 12.1}, "Sr2": {"Vzz_1e21_V_per_m2": 1.94, "asymmetry": 0.52, "isotope": "87Sr", "quadrupole_coupling_size_MHz": 14.3, "highest_NQR_line_MHz": 2.33}, "Sr3": {"Vzz_1e21_V_per_m2": 2.49, "asymmetry": 0.58, "isotope": "87Sr", "quadrupole_coupling_size_MHz": 18.4, "highest_NQR_line_MHz": 2.98}, "As": {"Vzz_1e21_V_per_m2": 9.23, "asymmetry": 0.93, "Vzz_axis": "along c", "isotope": "75As", "quadrupole_coupling_size_MHz": 69.4, "highest_NQR_line_MHz": 39.4}, "Se": {"Vzz_1e21_V_per_m2": -0.58, "asymmetry": 1.0}}}, "ground_state": {"method": "r²SCAN+rVV10", "program": "dft", "energy_above_hull_meV_per_atom": 86, "magnetic_order": "ferromagnetic", "kind_of_order_is_decided_in_this_method": false}, "notes_on_the_results": {"notes": ["By Löwdin's projections, As's p orbital along the axis of Vzz holds 1.32 electrons, and the two across it 1.39 each on average. These counts move charge from anions to cations, so they compare only between sites with like neighbours, and to about 0.03 electron. In our tests an imbalance of under 0.2 electron followed the gradient poorly.", "At Sr1, Sr2, Sr3 and Se, a coarser mesh of k-points may change the gradient by up to a quarter, or by 0.04 × 10²¹ V/m² where it is small.", "Where the asymmetry is near 1, Vzz's sign and axis say little.", "The remaining notes are on the crystal's structure and ground state.", "The magnetic order is undecided, since a rougher run with opposed spins, which are slight within the atomic spheres, ended near or below parallel spins and wasn't followed up."]}, "run_times": {"this_property": ["r²SCAN+rVV10 single point with electric field gradients, 2 runs (14 atoms, spin-polarised): 43 s (192 k-points) and 94 s (450 k-points) on 16 vCPUs (AMD EPYC).", "r²SCAN+rVV10 single point (14 atoms, 192 k-points, spin-polarised): 55 s on 16 vCPUs (AMD EPYC).", "Together these used 51 vCPU-minutes."]}}